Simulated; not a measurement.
{"formula": "Fe3Al2Si3O12", "space_group": "Cc", "property": "electronic permittivity and Born charges", "method": {"name": "HSE06 perturbation theory, with the ions held, on the structure from r²SCAN+U (U = 2.5 eV on Fe), in its magnetic order", "program": "dft", "known_error": "In our tests of HSE06 on 15 magnetic insulators, beside four in which it gave no value or didn't finish, the electronic permittivity was typically 6% from the measured one, and no crystal's mean error was much over 10%, except in two compounds of Eu, whose values were 20 and 51% too high."}, "notes": ["The indices and the reflectance, at normal incidence, hold well below the gap and above the vibrations, and the polarisability is by Clausius and Mossotti's relation.", "Tensors have x along a and y in the plane of a and b, and a Born tensor is that of the atom at its site's listed position, with a row for each direction of the field. An element's sites are numbered in the structure's order.", "The structure's stability wasn't tested in HSE06.", "The remaining notes are on the crystal's structure and ground state.", "The measured crystal that matches it was made under high pressure, and may be only metastable at normal pressure.", "In our tests on oxides, the gap in r²SCAN with a U missed measured ones by 0.5 eV on average, and was about as often too wide as too narrow.", "r²SCAN+U can choose the wrong magnetic order, or give one to a crystal that really has none.", "With a U, an order of the d orbitals can distort a crystal far more than it really does."], "caution": "The crystal's structure or ground state is in some doubt; see the notes after the results.", "values": {"electronic_permittivity": 3.31, "refractive_index": 1.82, "principal_refractive_indices": [1.819, 1.82, 1.82], "birefringence": 0.0, "reflectance_below_the_gap": 0.084, "electronic_polarisability_Å3_per_formula_unit": 19.9, "electronic_permittivity_tensor": [[3.31, 0, 0], [0, 3.31, 0], [0, 0, 3.31]], "born_charges_e": [{"site": "Fe1", "mean": 2.46, "tensor": [[2.51, -0.09, -0.15], [-0.08, 2.36, -0.09], [-0.15, -0.09, 2.5]]}, {"site": "Fe2", "mean": 2.46, "tensor": [[2.51, 0.07, -0.16], [0.07, 2.35, 0.07], [-0.16, 0.07, 2.52]]}, {"site": "Fe3", "mean": 2.46, "tensor": [[2.52, 0.07, 0.16], [0.08, 2.35, -0.07], [0.16, -0.07, 2.51]]}, {"site": "Fe4", "mean": 2.46, "tensor": [[2.47, 0.01, 0], [0.01, 2.66, 0], [0, 0, 2.24]]}, {"site": "Fe5", "mean": 2.46, "tensor": [[2.25, 0.01, 0], [0, 2.67, 0], [0, 0, 2.46]]}, {"site": "Fe6", "mean": 2.46, "tensor": [[2.5, -0.08, 0.16], [-0.08, 2.36, 0.09], [0.15, 0.09, 2.51]]}, {"site": "Al1", "mean": 3.18, "tensor": [[3.25, -0.09, -0.07], [0.09, 3.18, 0.09], [0.07, 0.09, 3.11]]}, {"site": "Al2", "mean": 3.18, "tensor": [[3.11, 0.09, 0.06], [0.09, 3.18, 0.09], [-0.07, -0.09, 3.24]]}, {"site": "Al3", "mean": 3.18, "tensor": [[3.11, 0.09, -0.06], [0.09, 3.18, -0.09], [0.07, 0.09, 3.24]]}, {"site": "Al4", "mean": 3.18, "tensor": [[3.24, -0.09, 0.06], [0.09, 3.18, -0.1], [-0.07, -0.1, 3.11]]}, {"site": "Si1", "mean": 3.2, "tensor": [[3.31, 0.02, 0.3], [-0.05, 3.0, 0.02], [0.29, -0.05, 3.28]]}, {"site": "Si2", "mean": 3.2, "tensor": [[2.99, -0.02, -0.05], [-0.02, 3.6, -0.01], [0.05, -0.01, 3.0]]}, {"site": "Si3", "mean": 3.2, "tensor": [[3.0, 0, 0.05], [0, 3.6, -0.02], [-0.05, -0.03, 3.0]]}, {"site": "Si4", "mean": 3.2, "tensor": [[3.29, -0.05, 0.3], [0.02, 3.0, -0.05], [0.31, 0.02, 3.32]]}, {"site": "Si5", "mean": 3.21, "tensor": [[3.3, 0.04, -0.31], [-0.02, 3.0, -0.04], [-0.31, 0.02, 3.32]]}, {"site": "Si6", "mean": 3.19, "tensor": [[3.3, -0.03, -0.3], [0.05, 3.0, 0.03], [-0.29, -0.05, 3.28]]}, {"site": "O1", "mean": -1.95, "tensor": [[-1.79, 0.08, 0.12], [0.07, -1.76, -0.2], [0.13, -0.14, -2.29]]}, {"site": "O2", "mean": -1.94, "tensor": [[-2.29, 0.13, 0.12], [0.2, -1.74, -0.07], [0.11, -0.06, -1.8]]}, {"site": "O3", "mean": -1.94, "tensor": [[-1.91, 0.31, 0.12], [0.27, -2.15, -0.04], [0.09, -0.03, -1.76]]}, {"site": "O4", "mean": -1.94, "tensor": [[-1.77, 0.04, 0.08], [0.07, -2.14, -0.27], [0.12, -0.32, -1.91]]}, {"site": "O5", "mean": -1.94, "tensor": [[-2.3, -0.13, -0.11], [-0.2, -1.74, -0.07], [-0.1, -0.06, -1.8]]}, {"site": "O6", "mean": -1.94, "tensor": [[-1.82, 0.07, -0.1], [0.08, -1.73, 0.2], [-0.11, 0.15, -2.28]]}, {"site": "O7", "mean": -1.94, "tensor": [[-1.76, 0.09, -0.18], [0.12, -1.94, 0.22], [-0.23, 0.23, -2.12]]}, {"site": "O8", "mean": -1.95, "tensor": [[-2.15, -0.24, -0.23], [-0.21, -1.9, -0.14], [-0.19, -0.1, -1.79]]}, {"site": "O9", "mean": -1.95, "tensor": [[-2.16, -0.23, 0.22], [-0.21, -1.91, 0.13], [0.18, 0.1, -1.77]]}, {"site": "O10", "mean": -1.94, "tensor": [[-1.77, -0.1, 0.18], [-0.12, -1.93, 0.22], [0.23, 0.24, -2.13]]}, {"site": "O11", "mean": -1.94, "tensor": [[-1.9, -0.32, -0.1], [-0.29, -2.17, -0.07], [-0.05, -0.04, -1.76]]}, {"site": "O12", "mean": -1.94, "tensor": [[-1.76, 0.02, -0.09], [0.06, -2.14, 0.27], [-0.12, 0.32, -1.92]]}, {"site": "O13", "mean": -1.94, "tensor": [[-1.91, 0.31, -0.12], [0.27, -2.15, 0.05], [-0.09, 0.03, -1.76]]}, {"site": "O14", "mean": -1.95, "tensor": [[-1.76, -0.04, -0.05], [-0.06, -2.18, -0.28], [-0.1, -0.31, -1.9]]}, {"site": "O15", "mean": -1.94, "tensor": [[-2.11, 0.23, 0.24], [0.21, -1.93, -0.14], [0.19, -0.1, -1.78]]}, {"site": "O16", "mean": -1.94, "tensor": [[-1.78, 0.1, 0.19], [0.15, -1.91, -0.2], [0.22, -0.23, -2.13]]}, {"site": "O17", "mean": -1.95, "tensor": [[-1.79, -0.11, -0.19], [-0.15, -1.91, -0.21], [-0.23, -0.24, -2.14]]}, {"site": "O18", "mean": -1.94, "tensor": [[-2.12, 0.22, -0.22], [0.21, -1.95, 0.13], [-0.18, 0.1, -1.76]]}, {"site": "O19", "mean": -1.94, "tensor": [[-2.27, 0.16, -0.13], [0.22, -1.76, 0.08], [-0.12, 0.08, -1.81]]}, {"site": "O20", "mean": -1.94, "tensor": [[-1.78, -0.08, -0.12], [-0.07, -1.76, -0.21], [-0.13, -0.14, -2.29]]}, {"site": "O21", "mean": -1.95, "tensor": [[-1.9, -0.32, 0.1], [-0.29, -2.17, 0.07], [0.04, 0.04, -1.76]]}, {"site": "O22", "mean": -1.95, "tensor": [[-1.75, -0.02, 0.05], [-0.04, -2.17, 0.29], [0.09, 0.31, -1.91]]}, {"site": "O23", "mean": -1.94, "tensor": [[-1.81, -0.06, 0.11], [-0.08, -1.74, 0.21], [0.11, 0.16, -2.28]]}, {"site": "O24", "mean": -1.94, "tensor": [[-2.27, -0.16, 0.13], [-0.22, -1.76, 0.08], [0.12, 0.08, -1.8]]}]}, "measured": ["The measured refractive index is 1.83, for visible light, on a synthetic sample (quoted by Fleischer et al., U.S. Geological Survey Bulletin 1627, 1984).", "An index that is measured with visible or near-infrared light lies above its long-wavelength limit, and the more so the nearer the light is to the gap.", "Measured on Fe3Al2Si3O12 (almandite garnet): refractive index 1.83 (at 589 nm).", "Measured on Fe3Al2(SiO4)3 (almandine, Ia-3d): refractive index 1.83 (at 589 nm, approximate)."], "structure": {"cell": {"a": 16.314, "b": 11.537, "c": 11.535, "beta": 134.99}, "sites": [["Fe", "4a", 0, 0.0018, 0], ["Fe", "4a", 0.0002, 0.4979, 0.2502], ["Fe", "4a", 0.123, 0.2524, 0.2493], ["Fe", "4a", 0.2464, 0.375, 0.6198], ["Fe", "4a", 0.2509, 0.1249, 0.125], ["Fe", "4a", 0.3731, 0.2479, 0.9995], ["Al", "4a", 0.2479, 0.0009, 0.373], ["Al", "4a", 0.2488, 0.4985, 0.8726], ["Al", "4a", 0.4965, 0.2512, 0.8723], ["Al", "4a", 0.499, 0.2497, 0.3744], ["Si", "4a", 0.123, 0.2495, 0.7472], ["Si", "4a", 0.2474, 0.125, 0.6235], ["Si", "4a", 0.2483, 0.375, 0.1239], ["Si", "4a", 0.373, 0.2504, 0.4973], ["Si", "4a", 0.4971, 0.0003, 0.9971], ["Si", "4a", 0.4969, 0.4997, 0.2469], ["O", "4a", 0.0324, 0.1994, 0.5598], ["O", "4a", 0.0327, 0.2982, 0.7548], ["O", "4a", 0.0447, 0.4024, 0.453], ["O", "4a", 0.0464, 0.0972, 0.8874], ["O", "4a", 0.0947, 0.0486, 0.2544], ["O", "4a", 0.0952, 0.4531, 0.1863], ["O", "4a", 0.1502, 0.2163, 0.4777], ["O", "4a", 0.1505, 0.2855, 0.076], ["O", "4a", 0.1983, 0.0338, 0.6712], ["O", "4a", 0.2003, 0.4657, 0.9779], ["O", "4a", 0.2125, 0.3471, 0.7864], ["O", "4a", 0.2144, 0.1526, 0.8874], ["O", "4a", 0.2813, 0.3477, 0.4532], ["O", "4a", 0.2829, 0.1527, 0.3581], ["O", "4a", 0.296, 0.0347, 0.5741], ["O", "4a", 0.2984, 0.4656, 0.2707], ["O", "4a", 0.3449, 0.2151, 0.7704], ["O", "4a", 0.3453, 0.2831, 0.173], ["O", "4a", 0.4001, 0.0489, 0.9914], ["O", "4a", 0.4002, 0.4488, 0.0601], ["O", "4a", 0.4467, 0.4026, 0.7862], ["O", "4a", 0.4489, 0.0975, 0.3583], ["O", "4a", 0.4637, 0.2025, 0.686], ["O", "4a", 0.4643, 0.2995, 0.4918]], "relaxed_in": "r²SCAN+U (U = 2.5 eV on Fe)", "starting_structure": "a measured one from the Crystallography Open Database"}, "ground_state": {"method": "r²SCAN+U", "program": "dft", "energy_above_hull_meV_per_atom": 0, "magnetic_order": "ferrimagnetic", "kind_of_order_is_decided_in_this_method": false}, "notes_on_the_results": {"notes": ["The remaining notes are on the crystal's structure and ground state.", "The crystal's structure is within 0.1 Å of space group Ia-3d.", "The crystal's relaxation began in space group Ia-3d with 80 atoms in the primitive cell, and didn't keep that symmetry.", "The magnetic order is undecided, since the lowest states are too close to rank with confidence. Its opposed Fe moments are equal, as in an antiferromagnet, and it counts as ferrimagnetic only because no symmetry relates their sites."]}, "run_times": {"this_property": ["HSE06 single point (80 atoms, 4 k-points, spin-polarised): 28 min on 16 vCPUs (AMD EPYC).", "HSE06 DFPT permittivity and Born charges with their ground state (80 atoms, 4 k-points, spin-polarised): 2.8 h on 32 vCPUs (Intel Xeon).", "Together these used 97 vCPU-hours."]}}